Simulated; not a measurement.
{"material": "NiSb₂ on ZnTe(001)", "family": "metallic compounds on III–V and II–VI semiconductors", "design": {"semiconductor": "ZnTe", "face": "(001)", "contact": "NiSb2"}, "name": "NiSb₂ on ZnTe(001)", "semiconductor": "ZnTe", "semiconductor_face": "(001)", "contact": "NiSb2", "contact_structure": "relaxed from COD 9012553", "contact_space_group": "Pnnm", "spin": "none, so any magnetic order is left out", "terminating_element": null, "segregated_element": null, "method": "Periodic cells of alternating semiconductor and contact, each with two interfaces and its own orientation of the contact, which takes the strain. The learned potential PET-MAD chose each cell's endings and arrangement. Our DFT code then relaxed all but the semiconductor's middle in r²SCAN (PAW, 480 eV). A barrier joins r²SCAN's Fermi level to the bulk's HSE06 band edges through the electrostatic potential in that middle, with spin–orbit coupling in the valence edge. It and the interface energy are means of the cell's two interfaces. The interface energy is against the bulk semiconductor and the strained contact, whose strain energy is the learned potential's, at the chemical potentials given, and against the pure element for any added atoms. A relaxation has settled once its forces are under 0.12 eV/Å and the next step promises under 0.03 eV, or once they are under 0.35 eV/Å and two steps have gained under 0.03 eV.", "check_against_measurements": {"summary": "This method failed its comparison with measurements on such contacts. Against 47 published barriers of cleanly laid contacts on III–V crystals, nearly all pure metals and two on an antimony-covered face, it was 0.30 eV off (root mean square), and 0.19 eV too low on average. The difference between two contacts on one crystal was 0.22 eV off, which is worse than the 0.17 eV of predicting none, though the difference between two semiconductors under one metal did beat that. These compounds, the ordered alloys and interface energies are unchecked. So these values are this method's, and aren't known to be a real contact's.", "properties": {}}, "notes": ["with one cell, the barrier is that of the arrangement found, and another search could give a different one", "every interface is clean and at 0 K; the search lets the outer 3 to 4 Å of each crystal mix, which for a reactive metal can take up most or all of the contact, as that may be only 11 Å thick", "the search is short and can miss the lowest arrangement, and the barriers have no image lowering or band bending", "the k-mesh is shifted to leave out the zone's centre, so states at a band's very edge aren't sampled; a negative barrier means that the Fermi level lies in the band, and its size is rough", "VASP supplied the band edges' small steps from the k-mesh to the true extrema, and the spin–orbit shift", "the comparison with measurements above has no II–VI crystal; in a separate one, electron barriers on ZnS, ZnTe and CdTe were nearly 0.4 eV too low"], "electron_barrier_eV": 1.57, "hole_barrier_eV": 0.39, "hse06_band_gap_eV": 1.96, "interface_energy_J_per_m2": 0.92, "values_are": "means over the cells", "cells_without_a_result": 0, "barrier_standard_error_eV": 0.23, "barrier_standard_error_is": "from the difference between a cell's two interfaces", "chemical_potentials_against_the_elements_eV": {"Zn": -0.57, "Te": -0.57, "Ni": -0.29, "Sb": -0.15}, "cells": [{"contact_face": "(100)", "contact_strains_percent": [5.3, -3.1], "area_angstrom2": 74.8, "formula": "Ni18Sb36Te28Zn27", "electron_barrier_eV": 1.57, "hole_barrier_eV": 0.39, "interface_energy_J_per_m2": 0.92, "rough_electron_barriers_at_the_semiconductors_upper_and_lower_faces_from_the_field_in_its_middle_eV": [1.81, 1.34], "k_mesh": [4, 2, 1], "largest_force_eV_per_angstrom": 0.095, "relaxation_settled": true, "thickest_mixed_layer_angstrom": 0.0, "contact_atoms": 54, "contact_atoms_over_3.6_angstrom_from_the_semiconductors": 42, "structure_from_the_learned_potential": {"lattice_angstrom": [[4.324, 4.324, 0.0], [-8.647, 8.647, 0.0], [-0.829, 2.013, 37.716]], "species": ["Ni", "Ni", "Ni", "Ni", "Sb", "Sb", "Sb", "Sb", "Sb", "Sb", "Ni", "Ni", "Zn", "Te", "Te", "Te", "Te", "Zn", "Zn", "Zn", "Zn", "Te", "Te", "Te", "Te", "Zn", "Zn", "Zn", "Zn", "Te", "Te", "Te", "Te", "Zn", "Zn", "Zn", "Zn", "Te", "Te", "Te", "Te", "Zn", "Zn", "Zn", "Zn", "Te", "Te", "Te", "Te", "Zn", "Zn", "Zn", "Zn", "Te", "Te", "Te", "Te", "Zn", "Zn", "Zn", "Zn", "Te", "Te", "Te", "Te", "Zn", "Zn", "Sb", "Sb", "Sb", "Sb", "Sb", "Sb", "Ni", "Ni", "Ni", "Sb", "Sb", "Sb", "Sb", "Sb", "Sb", "Ni", "Ni", "Ni", "Sb", "Sb", "Sb", "Sb", "Sb", "Sb", "Ni", "Ni", "Ni", "Sb", "Sb", "Sb", "Sb", "Sb", "Sb", "Ni", "Ni", "Ni", "Sb", "Sb", "Sb", "Sb", "Sb", "Sb"], "cartesian_positions_angstrom": [[-7.475, 7.632, -14.383], [-4.393, 4.822, -14.31], [-1.698, 1.783, -14.278], [-3.886, 8.915, -14.146], [-5.204, 6.984, -13.137], [-1.775, 7.731, -13.143], [1.045, 4.418, -12.953], [-2.178, 4.067, -12.932], [0.244, 0.97, -12.872], [-4.482, 10.763, -12.557], [2.363, 6.201, -11.662], [1.834, 2.369, -11.593], [-2.374, 10.948, -10.911], [-2.155, 3.905, -9.992], [-2.163, 8.572, -9.939], [2.226, 4.313, -9.949], [-6.504, 8.99, -9.872], [0.013, 4.318, -8.488], [-0.022, 8.592, -8.446], [-4.287, 8.68, -8.389], [-8.622, 8.693, -8.337], [-0.006, 2.212, -6.858], [-0.01, 6.443, -6.898], [-4.316, 6.465, -6.922], [-4.314, 10.839, -6.859], [-2.162, 10.809, -5.35], [2.162, 2.162, -5.35], [2.162, 6.486, -5.35], [-2.162, 6.486, -5.35], [-6.486, 8.647, -3.822], [2.162, 4.324, -3.822], [-2.162, 4.324, -3.822], [-2.162, 8.647, -3.822], [0.0, 8.647, -2.293], [-4.324, 8.647, -2.293], [4.324, 4.324, -2.293], [0.0, 4.324, -2.293], [-4.324, 6.486, -0.764], [-4.324, 10.809, -0.764], [0.0, 2.162, -0.764], [0.0, 6.486, -0.764], [2.162, 6.486, 0.764], [-2.162, 6.486, 0.764], [-2.162, 10.809, 0.764], [2.162, 2.162, 0.764], [-2.162, 4.324, 2.293], [-2.162, 8.647, 2.293], [-6.486, 8.647, 2.293], [2.162, 4.324, 2.293], [4.324, 4.324, 3.822], [0.0, 4.324, 3.822], [0.0, 8.647, 3.822], [-4.324, 8.647, 3.822], [0.0, 2.162, 5.35], [0.0, 6.486, 5.35], [-4.324, 6.486, 5.35], [-4.324, 10.809, 5.35], [-2.16, 10.782, 6.88], [2.157, 2.233, 6.916], [2.144, 6.426, 6.908], [-2.147, 6.477, 6.883], [-2.382, 4.302, 8.376], [-1.86, 8.639, 8.419], [-6.657, 8.65, 8.428], [2.279, 4.333, 8.552], [-4.242, 8.605, 9.135], [-0.087, 4.12, 9.502], [-1.071, 2.432, 11.586], [-3.982, 5.266, 11.633], [-1.018, 5.585, 11.74], [2.22, 2.243, 11.763], [-7.296, 7.78, 11.82], [-4.26, 8.679, 11.85], [0.464, 1.079, 13.196], [-2.403, 3.958, 13.191], [-5.341, 6.865, 13.217], [3.131, 3.719, 14.142], [0.248, 6.653, 14.145], [-2.655, 9.548, 14.164], [-3.367, 5.933, 14.548], [-0.446, 3.039, 14.543], [-6.268, 8.813, 14.632], [1.121, 4.638, 15.622], [-1.759, 7.519, 15.611], [-4.638, 10.406, 15.679], [-1.651, 1.854, 16.85], [-4.549, 4.743, 16.865], [-7.427, 7.607, 16.929], [-0.91, 5.488, 17.029], [-3.777, 8.373, 17.073], [1.979, 2.617, 17.073], [-2.492, 3.914, 18.222], [-5.346, 6.799, 18.277], [0.393, 1.038, 18.26], [0.267, 6.642, 19.378], [-2.594, 9.533, 19.43], [3.151, 3.776, 19.431], [-0.504, 3.05, 19.648], [-3.325, 5.92, 19.695], [-6.197, 8.876, 19.631], [1.091, 4.618, 20.787], [-1.705, 7.5, 20.804], [-4.625, 10.419, 20.837], [-1.684, 1.845, 21.994], [-4.494, 4.739, 22.084], [-7.29, 7.658, 22.08], [-0.923, 5.422, 22.212], [-3.694, 8.442, 22.224], [1.897, 2.598, 22.178]]}, "structure_relaxed_in_r2scan": {"lattice_angstrom": [[4.324, 4.324, 0.0], [-8.647, 8.647, 0.0], [-0.848, 2.045, 37.692]], "species": ["Ni", "Ni", "Ni", "Ni", "Sb", "Sb", "Sb", "Sb", "Sb", "Sb", "Ni", "Ni", "Zn", "Te", "Te", "Te", "Te", "Zn", "Zn", "Zn", "Zn", "Te", "Te", "Te", "Te", "Zn", "Zn", "Zn", "Zn", "Te", "Te", "Te", "Te", "Zn", "Zn", "Zn", "Zn", "Te", "Te", "Te", "Te", "Zn", "Zn", "Zn", "Zn", "Te", "Te", "Te", "Te", "Zn", "Zn", "Zn", "Zn", "Te", "Te", "Te", "Te", "Zn", "Zn", "Zn", "Zn", "Te", "Te", "Te", "Te", "Zn", "Zn", "Sb", "Sb", "Sb", "Sb", "Sb", "Sb", "Ni", "Ni", "Ni", "Sb", "Sb", "Sb", "Sb", "Sb", "Sb", "Ni", "Ni", "Ni", "Sb", "Sb", "Sb", "Sb", "Sb", "Sb", "Ni", "Ni", "Ni", "Sb", "Sb", "Sb", "Sb", "Sb", "Sb", "Ni", "Ni", "Ni", "Sb", "Sb", "Sb", "Sb", "Sb", "Sb"], "cartesian_positions_angstrom": [[-7.482, 7.601, -14.377], [-4.401, 4.83, -14.355], [-1.673, 1.768, -14.272], [-3.885, 8.949, -14.154], [-5.171, 6.975, -13.131], [-1.783, 7.724, -13.195], [1.066, 4.429, -12.961], [-2.196, 4.037, -12.944], [0.267, 0.955, -12.854], [-4.508, 10.749, -12.559], [2.41, 6.192, -11.647], [1.835, 2.379, -11.571], [-2.358, 10.942, -10.898], [-2.161, 3.954, -10.011], [-2.166, 8.573, -9.932], [2.222, 4.313, -9.94], [-6.506, 8.991, -9.874], [0.004, 4.32, -8.491], [-0.017, 8.597, -8.446], [-4.28, 8.683, -8.38], [-8.628, 8.692, -8.335], [-0.005, 2.21, -6.86], [-0.013, 6.45, -6.897], [-4.318, 6.467, -6.92], [-4.314, 10.838, -6.858], [-2.162, 10.809, -5.35], [2.162, 2.162, -5.35], [2.162, 6.486, -5.35], [-2.162, 6.486, -5.35], [-6.486, 8.647, -3.822], [2.162, 4.324, -3.822], [-2.162, 4.324, -3.822], [-2.162, 8.647, -3.822], [0.0, 8.647, -2.293], [-4.324, 8.647, -2.293], [4.324, 4.324, -2.293], [0.0, 4.324, -2.293], [-4.324, 6.486, -0.764], [-4.324, 10.809, -0.764], [0.0, 2.162, -0.764], [0.0, 6.486, -0.764], [2.162, 6.486, 0.764], [-2.162, 6.486, 0.764], [-2.162, 10.809, 0.764], [2.162, 2.162, 0.764], [-2.162, 4.324, 2.293], [-2.162, 8.647, 2.293], [-6.486, 8.647, 2.293], [2.162, 4.324, 2.293], [4.324, 4.324, 3.822], [0.0, 4.324, 3.822], [0.0, 8.647, 3.822], [-4.324, 8.647, 3.822], [0.0, 2.162, 5.35], [0.0, 6.486, 5.35], [-4.324, 6.486, 5.35], [-4.324, 10.809, 5.35], [-2.16, 10.763, 6.881], [2.15, 2.234, 6.92], [2.141, 6.423, 6.9], [-2.149, 6.473, 6.879], [-2.39, 4.299, 8.373], [-1.858, 8.628, 8.409], [-6.652, 8.614, 8.479], [2.274, 4.333, 8.536], [-4.226, 8.638, 9.17], [-0.096, 4.167, 9.482], [-1.121, 2.4, 11.626], [-3.996, 5.196, 11.653], [-1.038, 5.552, 11.771], [2.32, 2.25, 11.833], [-7.345, 7.754, 11.738], [-4.24, 8.803, 11.898], [0.486, 1.062, 13.162], [-2.429, 3.922, 13.212], [-5.349, 6.903, 13.142], [3.162, 3.74, 14.185], [0.244, 6.638, 14.175], [-2.632, 9.588, 14.195], [-3.374, 5.95, 14.519], [-0.422, 3.035, 14.528], [-6.237, 8.843, 14.589], [1.147, 4.632, 15.611], [-1.762, 7.536, 15.606], [-4.614, 10.419, 15.699], [-1.627, 1.849, 16.838], [-4.546, 4.76, 16.848], [-7.395, 7.627, 16.914], [-0.883, 5.502, 17.0], [-3.75, 8.398, 17.074], [2.0, 2.637, 17.065], [-2.483, 3.917, 18.186], [-5.33, 6.821, 18.255], [0.409, 1.041, 18.249], [0.278, 6.648, 19.372], [-2.57, 9.556, 19.424], [3.16, 3.782, 19.433], [-0.508, 3.056, 19.621], [-3.297, 5.931, 19.661], [-6.17, 8.902, 19.611], [1.081, 4.61, 20.772], [-1.689, 7.508, 20.772], [-4.609, 10.426, 20.816], [-1.697, 1.845, 21.977], [-4.495, 4.761, 22.048], [-7.308, 7.682, 22.01], [-0.944, 5.429, 22.202], [-3.672, 8.416, 22.155], [1.874, 2.596, 22.168]]}}], "notes_on_the_results": {"notes": ["the chemical potentials given are in the middle of the range that the two crystals allow; the search could add or remove atoms at those, as if from a reservoir, and the interface energy includes what that gained; had the two crystals been their only source, with pure elements left over, the same cells would give about 1.0 J/m², or less if those elements reacted in turn", "the calculated gap is 0.2 to 0.4 eV narrower than the measured one"]}, "run_times": ["structure search with the learned potential PET-MAD, 2 runs (50 to 109 atoms): 303 to 476 s each on 16 vCPUs (AMD EPYC).", "r²SCAN relaxation in our DFT code (109 atoms): 155 s on 16 vCPUs (Intel Xeon).", "r²SCAN single point in our DFT code (109 atoms): 586 s on 16 vCPUs (Intel Xeon)."]}